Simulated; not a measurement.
{"material": "amorphous SiO₂/largely crystalline HfO₂ with an oxide layer of 75% Ca and 25% V", "family": "dipole layers between amorphous silica and largely crystalline hafnia", "design": {"dopant": "Ca", "codopant": "V", "share": 25}, "added_cations_1e14_per_cm2": {"Ca": 5.44, "V": 1.81}, "method": "Learned potentials made this structure. NEP89 quenched the two films, and PET-MAD relaxed them, and then, with every mass set to 25 u, melted the middle of the stack at 5000 K, held it at 3200 K for 4.5 ps, cooled it to 1400 K in 9 ps and then to 100 K, and relaxed it. r²SCAN at 500 eV (PAW, Γ point, dipole correction) then relaxed it for up to 12 steps, towards 0.12 eV/Å. Atoms tagged 0 stayed where the potentials put them, and those tagged 2 moved as one body. The undoped stacks' and crystalline oxides' values were calculated beforehand in the DFT code, with the same PAW files. A threshold shift is the vacuum step of a blank, which is the same stack with a layer of HfO₂, less this stack's.", "check_against_measurements": "This method missed its check: for six elements, differences between mean shifts were 0.32 V off, where 0.25 was allowed and predicting no change gives 0.44. That supports a large change's direction, and not its size. The other quantities are unchecked. No measured shift was compared for Ca. No measured shift was compared for V.", "limits": "There is no silicon channel, gate metal or fixed charge, and the layer was put at the interface by hand. The potentials have no explicit long-range electrostatics. PET-MAD's energies favour large dipoles more than r²SCAN's do, so it probably exaggerates differences between layers. The slab's free faces can set its gap. The melt's height is fixed by an assumed volume for each oxide, which the added thickness mostly repeats.", "note": "This is one small glass. Its step scatters from glass to glass by 0.6 to 1.2 V, depending on the layer, so only the mean of many is a prediction. A state's shares are as the DFT code divides it among the atoms, and another division would give other shares.", "zero_of_the_shifts": "The blank only adds HfO₂ to HfO₂, which should shift nothing, yet its vacuum step lies 0.26 ± 0.05 V from that of the stack with no layer, for an unknown cause. So the zero of these shifts is unsure by about that much, and those from the blank were mostly more negative than the measured ones.", "threshold_shift_of_all_cells_V": {"mean": -0.585, "standard_error": 0.078, "cells": 127, "mean_from_the_stack_with_no_layer": -0.326}, "r2SCAN": {"vacuum_step_hafnia_less_silica_eV": 0.042, "slab_gap_eV": 1.891, "highest_filled_state_shares": {"O": 0.94, "Si": 0.0, "Hf": 0.04, "Ca": 0.02, "V": 0.0}, "lowest_empty_state_shares": {"O": 0.26, "Si": 0.01, "Hf": 0.01, "Ca": 0.0, "V": 0.72}, "threshold_shift_V": -1.634, "largest_force_left_eV_per_angstrom": 0.077, "dopants": {"Ca": {"effective_coordination_number": 4.26, "oxygen_bond_angstrom": 2.345, "share_of_its_oxygens_on_Si": 0.45, "share_of_its_oxygens_on_Hf": 0.45}, "V": {"effective_coordination_number": 4.13, "oxygen_bond_angstrom": 1.736, "share_of_its_oxygens_on_Si": 0.33, "share_of_its_oxygens_on_Hf": 0.44}}, "Si_O_Si_bridges": 44, "oxygens_on_one_Si": 8, "O_O_bonds": 0}, "structure_from_the_learned_potentials": {"cell_angstrom": [10.5, 10.5, 29.0], "elements": "O O O Si O Si O Si O O O Si Si O Si O Si O O Si O O O Si Si O O O Si Si O Si O Si O Si O Si O Si O O Si O Si O O O O Si O O O O O O O O O O Si O Si O Si O O O O O Si O O O O O Hf O Hf Hf Hf Hf O O O O Hf O O Hf O O Hf O O Hf O O Hf O O O Hf O O O O Hf O Hf Hf O O O Hf O Hf O Hf O Hf O O Hf O O O O O O O O O O Hf Hf O Hf O Hf O O Hf O Ca O Ca O O O O O Ca V V Ca O O O O Ca O Ca", "tags": "0001011001011100000101101101110001101010100110110100101011000011010100011111211122112121222222122211211121212212221112121112222121121121221221121111111111111111111", "positions_angstrom": [[5.747, 2.725, 7.706], [1.735, 3.892, 5.737], [0.318, 4.396, 7.884], [6.44, 2.864, 9.158], [6.294, 5.914, 7.566], [5.718, 3.382, 11.98], [1.007, 5.028, 12.854], [0.259, 4.372, 6.257], [9.318, 0.576, 5.476], [6.967, 6.352, 10.081], [5.131, 6.697, 5.47], [0.611, 8.851, 12.076], [0.666, 4.98, 9.351], [2.238, 1.495, 11.326], [8.843, 1.992, 6.136], [10.344, 5.91, 5.853], [7.461, 5.685, 8.668], [9.013, 8.357, 6.116], [1.593, 8.544, 7.84], [8.34, 8.028, 13.574], [6.5, 4.325, 5.515], [7.43, 7.191, 12.531], [8.855, 1.25, 14.028], [5.953, 2.95, 6.117], [1.59, 8.058, 9.366], [4.874, 7.059, 11.794], [3.918, 0.04, 8.703], [9.97, 4.872, 10.49], [0.51, 4.168, 11.618], [4.326, 8.987, 9.033], [9.634, 3.344, 5.646], [9.035, 6.769, 6.318], [1.346, 0.962, 8.508], [3.629, 1.455, 12.209], [6.727, 2.299, 12.604], [6.416, 5.857, 5.937], [0.516, 8.64, 10.426], [2.049, 9.017, 6.357], [6.805, 1.326, 9.588], [10.226, 0.905, 8.539], [5.733, 9.281, 9.795], [4.352, 7.884, 7.809], [3.193, 3.701, 6.466], [1.391, 6.443, 9.327], [6.342, 6.41, 11.616], [0.735, 9.336, 5.5], [3.096, 8.365, 9.959], [6.202, 4.897, 12.296], [9.304, 1.963, 7.705], [6.134, 0.202, 10.588], [8.743, 6.346, 7.89], [9.842, 10.011, 7.812], [3.6, 0.665, 13.593], [4.4, 3.028, 5.552], [9.862, 8.257, 12.938], [3.531, 5.275, 6.947], [5.475, 3.363, 10.356], [4.194, 3.009, 12.536], [7.236, 1.981, 5.801], [2.794, 10.474, 6.465], [9.833, 9.723, 6.212], [7.792, 6.409, 5.362], [0.616, 1.281, 11.439], [1.707, 4.179, 10.394], [3.943, 6.858, 6.573], [10.104, 1.098, 10.148], [7.516, 4.09, 8.985], [1.986, 8.174, 12.568], [2.828, 7.73, 5.759], [3.059, 2.506, 7.588], [2.815, 0.906, 7.817], [7.128, 10.381, 11.794], [7.339, 10.482, 17.882], [0.467, 10.455, 12.344], [9.22, 3.135, 16.123], [0.068, 7.961, 17.754], [0.448, 5.594, 23.207], [9.545, 10.312, 16.511], [9.264, 3.936, 18.159], [0.602, 1.315, 19.585], [2.199, 8.258, 22.103], [7.447, 5.595, 23.207], [9.063, 2.771, 19.947], [0.454, 2.567, 18.107], [7.449, 6.847, 21.624], [5.529, 0.211, 19.623], [9.198, 8.258, 22.105], [5.791, 2.735, 19.931], [7.446, 4.123, 21.82], [5.695, 3.007, 22.109], [0.447, 9.373, 21.82], [9.196, 4.447, 23.635], [7.449, 0.342, 23.213], [7.446, 1.596, 21.632], [8.634, 7.208, 14.936], [0.448, 0.341, 23.214], [5.702, 9.695, 23.635], [2.198, 4.445, 23.637], [2.145, 3.918, 17.963], [2.266, 2.767, 19.975], [7.45, 9.376, 21.816], [5.709, 8.017, 19.997], [7.478, 6.496, 19.499], [0.4, 5.074, 17.503], [5.692, 1.639, 23.586], [7.365, 7.899, 17.933], [2.196, 6.887, 23.575], [0.479, 6.746, 19.375], [5.697, 6.89, 23.577], [3.946, 5.594, 23.205], [5.649, 3.995, 18.097], [3.944, 4.121, 21.817], [9.196, 9.693, 23.638], [9.199, 1.637, 23.586], [5.768, 9.191, 18.36], [9.134, 8.03, 19.969], [8.284, 1.378, 16.196], [2.195, 1.635, 23.588], [9.037, 9.192, 18.214], [5.695, 4.449, 23.631], [3.846, 1.402, 19.536], [7.513, 5.141, 17.854], [2.238, 0.273, 19.236], [2.195, 3.004, 22.112], [0.447, 6.846, 21.622], [3.948, 6.847, 21.622], [2.2, 9.692, 23.633], [5.685, 4.104, 16.121], [9.2, 6.888, 23.579], [9.356, 0.236, 19.471], [2.202, 7.869, 19.988], [0.447, 1.594, 21.63], [2.016, 5.433, 19.506], [4.222, 7.71, 17.843], [9.196, 3.006, 22.111], [3.791, 6.5, 19.516], [3.944, 1.595, 21.63], [5.7, 8.258, 22.103], [9.305, 5.498, 19.596], [3.95, 0.342, 23.213], [3.952, 9.374, 21.819], [7.501, 2.503, 17.856], [7.414, 1.389, 19.528], [0.448, 4.121, 21.82], [4.098, 8.935, 13.123], [0.085, 2.68, 12.106], [6.775, 6.086, 15.809], [5.707, 5.505, 19.63], [6.579, 1.116, 15.013], [4.666, 9.943, 16.72], [4.7, 0.669, 11.24], [7.642, 9.441, 13.982], [2.805, 6.151, 11.725], [3.926, 8.458, 16.251], [7.384, 0.74, 13.495], [0.459, 4.202, 15.119], [4.925, 7.733, 15.084], [3.89, 5.045, 18.021], [2.405, 8.636, 15.608], [2.313, 3.563, 16.011], [4.243, 2.424, 15.465], [4.072, 2.45, 17.869], [0.137, 8.499, 15.54]]}, "structure_after_r2SCAN": {"cell_angstrom": [10.5, 10.5, 29.0], "elements": "O O O Si O Si O Si O O O Si Si O Si O Si O O Si O O O Si Si O O O Si Si O Si O Si O Si O Si O Si O O Si O Si O O O O Si O O O O O O O O O O Si O Si O Si O O O O O Si O O O O O Hf O Hf Hf Hf Hf O O O O Hf O O Hf O O Hf O O Hf O O Hf O O O Hf O O O O Hf O Hf Hf O O O Hf O Hf O Hf O Hf O O Hf O O O O O O O O O O Hf Hf O Hf O Hf O O Hf O Ca O Ca O O O O O Ca V V Ca O O O O Ca O Ca", "tags": "0001011001011100000101101101110001101010100110110100101011000011010100011111211122112121222222122211211121212212221112121112222121121121221221121111111111111111111", "positions_angstrom": [[5.747, 2.725, 7.706], [1.735, 3.892, 5.737], [0.318, 4.396, 7.884], [6.454, 2.855, 9.142], [6.294, 5.914, 7.566], [5.711, 3.322, 11.914], [0.992, 5.003, 12.787], [0.259, 4.372, 6.257], [9.318, 0.576, 5.476], [6.973, 6.34, 10.068], [5.131, 6.697, 5.47], [0.542, 8.802, 11.938], [0.677, 4.977, 9.341], [2.257, 1.458, 11.184], [8.843, 1.992, 6.136], [10.344, 5.91, 5.853], [7.461, 5.685, 8.668], [9.013, 8.357, 6.116], [1.593, 8.544, 7.84], [8.303, 7.98, 13.482], [6.5, 4.325, 5.515], [7.355, 7.081, 12.531], [8.913, 1.074, 13.755], [5.953, 2.95, 6.117], [1.602, 8.05, 9.356], [4.82, 7.006, 11.646], [3.918, 0.04, 8.703], [9.966, 4.834, 10.455], [0.502, 4.12, 11.572], [4.324, 8.988, 9.016], [9.634, 3.344, 5.646], [9.035, 6.769, 6.318], [1.346, 0.962, 8.508], [3.63, 1.378, 12.083], [6.774, 2.248, 12.41], [6.416, 5.857, 5.937], [0.458, 8.673, 10.294], [2.049, 9.017, 6.357], [6.845, 1.313, 9.507], [10.226, 0.905, 8.539], [5.768, 9.261, 9.69], [4.352, 7.884, 7.809], [3.193, 3.701, 6.466], [1.41, 6.432, 9.325], [6.286, 6.36, 11.571], [0.735, 9.336, 5.5], [3.092, 8.402, 9.95], [6.129, 4.85, 12.254], [9.304, 1.963, 7.705], [6.175, 0.169, 10.479], [8.743, 6.346, 7.89], [9.842, 10.011, 7.812], [3.534, 0.554, 13.432], [4.4, 3.028, 5.552], [9.74, 8.265, 12.713], [3.531, 5.275, 6.947], [5.439, 3.338, 10.294], [4.198, 2.911, 12.47], [7.236, 1.981, 5.801], [2.794, 10.474, 6.465], [9.833, 9.723, 6.212], [7.792, 6.409, 5.362], [0.645, 1.234, 11.394], [1.71, 4.149, 10.358], [3.943, 6.858, 6.573], [10.086, 1.084, 10.14], [7.516, 4.09, 8.985], [1.867, 8.025, 12.405], [2.828, 7.73, 5.759], [3.059, 2.506, 7.588], [2.815, 0.906, 7.817], [7.215, 10.302, 11.622], [7.413, 10.281, 17.482], [0.55, 10.397, 12.281], [9.231, 2.992, 15.792], [0.154, 7.769, 17.372], [0.49, 5.371, 22.804], [9.667, 10.151, 16.172], [9.287, 3.746, 17.844], [0.642, 1.092, 19.181], [2.241, 8.035, 21.7], [7.489, 5.372, 22.804], [9.105, 2.549, 19.568], [0.473, 2.37, 17.721], [7.49, 6.624, 21.221], [5.568, -0.009, 19.189], [9.239, 8.035, 21.703], [5.821, 2.51, 19.538], [7.487, 3.9, 21.417], [5.736, 2.784, 21.707], [0.488, 9.15, 21.417], [9.238, 4.224, 23.232], [7.49, 0.119, 22.81], [7.487, 1.373, 21.229], [8.735, 7.139, 14.78], [0.489, 0.118, 22.811], [5.744, 9.472, 23.232], [2.239, 4.222, 23.234], [2.19, 3.711, 17.65], [2.304, 2.534, 19.574], [7.492, 9.152, 21.413], [5.768, 7.8, 19.586], [7.504, 6.301, 19.115], [0.442, 4.908, 17.21], [5.734, 1.416, 23.183], [7.425, 7.698, 17.541], [2.237, 6.664, 23.172], [0.525, 6.514, 18.985], [5.739, 6.667, 23.174], [3.988, 5.371, 22.803], [5.687, 3.794, 17.746], [3.986, 3.898, 21.414], [9.237, 9.47, 23.235], [9.24, 1.414, 23.183], [5.847, 8.974, 17.943], [9.184, 7.82, 19.56], [8.374, 1.204, 15.91], [2.236, 1.412, 23.185], [9.099, 8.966, 17.821], [5.736, 4.226, 23.229], [3.882, 1.171, 19.145], [7.544, 4.941, 17.481], [2.276, 0.067, 18.777], [2.237, 2.781, 21.709], [0.489, 6.623, 21.219], [3.989, 6.624, 21.219], [2.241, 9.469, 23.23], [5.712, 3.9, 15.765], [9.241, 6.665, 23.176], [9.398, 0.022, 19.079], [2.249, 7.648, 19.566], [0.489, 1.371, 21.227], [2.063, 5.198, 19.181], [4.295, 7.468, 17.458], [9.237, 2.783, 21.708], [3.83, 6.283, 19.148], [3.986, 1.372, 21.227], [5.742, 8.035, 21.7], [9.324, 5.291, 19.244], [3.991, 0.119, 22.81], [3.994, 9.151, 21.416], [7.544, 2.312, 17.516], [7.448, 1.161, 19.152], [0.489, 3.898, 21.417], [3.968, 8.841, 12.977], [0.134, 2.63, 12.083], [6.864, 5.801, 15.41], [5.75, 5.284, 19.265], [6.606, 1.063, 14.772], [4.798, 9.665, 16.255], [4.751, 0.626, 11.152], [7.544, 9.355, 13.879], [2.805, 6.015, 11.741], [4.039, 8.176, 15.87], [7.403, 0.639, 13.292], [0.464, 4.113, 14.927], [5.016, 7.419, 14.719], [3.925, 4.837, 17.662], [2.564, 8.426, 15.122], [2.338, 3.423, 15.687], [4.227, 2.265, 15.17], [4.103, 2.246, 17.495], [0.298, 8.392, 15.227]]}, "run_times": ["melt and quench of 2 cells with the learned potential PET-MAD, 64 runs (163 atoms): 2,409 to 5,309 s each on 4 vCPUs (AMD EPYC, Intel Xeon).", "r²SCAN relaxation, 127 runs (163 atoms): 123 to 1,104 s each on 16 vCPUs (AMD EPYC, Intel Xeon).", "HSE06 single point, 4 runs (163 atoms): 705 to 958 s each on 16 vCPUs (AMD EPYC, Intel Xeon)."]}